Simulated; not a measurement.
{"property": "how strain changes a point defect's energies", "host": "zinc-blende ZnSe", "formula": "ZnSe", "defect": "In on a site of Zn paired with a vacancy of Se", "symbol": "In_Zn–v_Se", "method": "Plane-wave PAW DFT, in a supercell of 256 sites with one k-point away from Γ, Gaussian smearing of 0.01 eV and no symmetry, at 0 K and without vibrations, dispersion or spin–orbit coupling. Each charge starts from its own lowest site, structure and spin, which a search of many sites, rebonded shapes and random moves had found in r²SCAN and HSE06, without strain and with an older build. Other low shapes or spins were tried again here, and any that came lower was taken. HSE06 relaxed the atoms to 0.005 eV/Å without strain, and to 0.01 at each strain of the series. DD-r²SCAN and r²SCAN each moved the atoms again, without strain. Each method has its own lattice and elastic constants, and its cutoff's middle is 390 eV in HSE06, 450 eV in DD-r²SCAN and 450 eV in r²SCAN. DD-r²SCAN is a dielectric-dependent global hybrid on r²SCAN, whose 15.6% of exact exchange is the inverse of r²SCAN's optical permittivity. G₀W₀ gives only the slope of the host's gap, on r²SCAN's orbitals and lattice and among 6×6×6 k-points. Each relaxed cell was searched for lower electronic states. A strained one starts from the unstrained structure and magnetic order, so another form may come lower under strain. Dipoles come from the stress less the perfect supercell's, averaged over the defect's own symmetry. Charged formation energies have Kumagai and Oba's correction, with r²SCAN's static permittivity and its slope in the strain. Their dipoles take the band edge's own slope, in place of the program's estimated offset.", "known_error": "Against measurements, and as a share of their mean size, HSE06 missed the volumes of 12 dopants in Si, Ge, GaAs and diamond by 20% on average, the pressure shifts of 16 levels in Si, Ge, GaAs and InP by 19%, and the traceless dipoles of 6 defects in Si and diamond by 26%, with every clear sign right. Most of those levels' shifts are largely the band's own. No other host was checked, and so no oxide or nitride.", "definitions": "Strain and stress are positive in tension. The conventional cell's a lies along x and its b in the plane of x and y, and tensors are listed as xx, yy, zz, yz, xz and xy. The elastic dipole is minus the formation energy's slope in the strain, with the atoms' chemical potentials fixed. The relaxation volume is that energy's slope in the pressure, where 1 Å³ is 6.24 meV/GPa. It's the crystal's change of volume at a fixed number of sites. An atom's listed neighbours are only its nearest, and may leave out bonds that are over about a tenth longer. So these volumes and the series leave out the new site that a vacancy's atom may take elsewhere, which its formation volume and enthalpy would include. A charged defect's values depend on where its electrons go, and have the Fermi level tied to the valence band's top unless they name the conduction band. Where a strain splits either edge, dipoles and slopes take its mean, while the series takes the highest valence state and the lowest conduction one. Under biaxial strain the crystal is a film on the named plane with a free face, and under uniaxial stress a bar along the named direction with free sides, both by linear elasticity. Slopes are for the printed orientation under each equivalent plane or direction. The series takes at each sign the one that lowers the energy most, as if the defect could turn. Each charge is oriented and turned by itself, so the difference of two charges' printed slopes needn't be a level's.", "notes": ["At the charge +3: In the search this pair lay above its separated parts at every Fermi level, so it isn't bound, and would last only while they can't move.", "At a biaxial strain of -2% in HSE06, the charge +1 may have changed its form, as an atom moved 0.58 Å.", "At a biaxial strain of -1% in HSE06, the charge +1 may have changed its form, as an atom moved 0.43 Å.", "At a uniaxial strain of -1% in HSE06, the charge +1 may have changed its form, as an atom moved 0.43 Å."], "host_crystal": {"space_group": "F-43m", "a_b_c_Å": {"HSE06": [5.701, 5.701, 5.701], "DD-r²SCAN": [5.664, 5.664, 5.664], "r²SCAN": [5.667, 5.667, 5.667]}, "volume_per_atom_Å3": {"HSE06": 23.16, "DD-r²SCAN": 22.71, "r²SCAN": 22.74}, "bulk_modulus_GPa": {"HSE06": 62, "DD-r²SCAN": 67, "r²SCAN": 65}, "elastic_constants_in_HSE06_GPa": {"C11": 87, "C12": 50, "C44": 40}, "band_gap_eV": {"HSE06": 2.34, "DD-r²SCAN": 2.82, "r²SCAN": 1.88}, "gap_under_pressure_meV_per_GPa": {"HSE06": 72.1, "DD-r²SCAN": 69.9, "r²SCAN": 65.6, "G₀W₀": 77.5}, "dipole_to_add_per_unit_charge_for_the_conduction_band_in_HSE06_eV": [4.5, 4.5, 4.5, 0.0, 0.0, 0.0]}, "states": [{"charge": 3, "net_spin_μB": 0, "structure_in_HSE06": {"point_group_within_0.04_Å": "3m", "in_words": "One In has 3 Se at 2.52 Å, and lies 0.69 Å from a site of Zn, which in the perfect crystal has 4 neighbours at a mean 2.47 Å. A site of Se, which in the perfect crystal has 4 neighbours at a mean 2.47 Å, is empty, with 3 Zn at 3.12 Å and 1 In at 3.16 Å from its middle. The host's other largest moves are Zn by 0.64 Å, Zn by 0.64 Å and Zn by 0.64 Å.", "nearest_atoms_Å": ["In 0.91 -0.91 0.91", "Se 2.04 1.03 2.04", "Se 2.04 -2.04 -1.03", "Se -1.03 -2.04 2.04", "Zn -2.72 2.72 0.88", "Zn -2.72 -0.88 -2.72", "Zn 0.88 2.72 -2.72"]}, "Bader_charges_and_volumes_in_HSE06": "In +1.13 e and 24.1 Å³; the perfect host's Se -0.86 e and 31.6 Å³; the perfect host's Zn +0.86 e and 14.7 Å³", "elastic_dipole_eV": {"HSE06": [16.0, 16.0, 16.0, 0.1, -0.1, 0.1], "DD-r²SCAN": [16.7, 16.7, 16.7, 0.1, -0.1, 0.1], "r²SCAN": [16.7, 16.7, 16.7, 0.2, -0.2, 0.2]}, "relaxation_volume_Å3": {"HSE06": 41.2, "DD-r²SCAN": 40.0, "r²SCAN": 40.9}, "relaxation_volume_with_the_Fermi_level_at_the_conduction_band_Å3": {"HSE06": 75.9, "DD-r²SCAN": 73.6, "r²SCAN": 72.5}, "slopes_of_the_formation_energy": {"meV_per_%_of_biaxial_strain": {"(0 0 1), (0 1 0), (1 0 0)": {"HSE06": -136, "DD-r²SCAN": -138, "r²SCAN": -138}}, "meV_per_%_of_strain_under_uniaxial_stress": {"[1 1 0], [1 0 -1], [0 1 1]": {"HSE06": -69, "DD-r²SCAN": -71, "r²SCAN": -71}, "[1 -1 0], [0 1 -1], [1 0 1]": {"HSE06": -67, "DD-r²SCAN": -68, "r²SCAN": -68}}}}, {"charge": 1, "net_spin_μB": 0, "structure_in_HSE06": {"point_group_within_0.04_Å": "3m", "in_words": "One In has 3 Se at 2.84 Å, and lies 0.90 Å from a site of Zn, which in the perfect crystal has 4 neighbours at a mean 2.47 Å. A site of Se, which in the perfect crystal has 4 neighbours at a mean 2.47 Å, is empty, with 1 In at 1.57 Å and 3 Zn at 2.88 Å from its middle. The host's other largest moves are Zn by 0.41 Å, Zn by 0.41 Å and Zn by 0.41 Å.", "nearest_atoms_Å": ["In -0.45 -0.45 -0.45", "Se 0.44 -2.36 -2.36", "Se -2.36 0.44 -2.36", "Se -2.36 -2.36 0.44", "Zn 2.10 -1.24 2.10", "Zn -1.24 2.10 2.10", "Zn 2.10 2.10 -1.24"]}, "Bader_charges_and_volumes_in_HSE06": "In +0.54 e and 34.4 Å³", "elastic_dipole_eV": {"HSE06": [2.8, 2.8, 2.8, -0.8, -0.8, -0.8], "DD-r²SCAN": [2.4, 2.4, 2.4, -0.9, -0.9, -0.9], "r²SCAN": [2.4, 2.4, 2.4, -0.9, -0.9, -0.9]}, "relaxation_volume_Å3": {"HSE06": 7.3, "DD-r²SCAN": 5.9, "r²SCAN": 5.8}, "relaxation_volume_with_the_Fermi_level_at_the_conduction_band_Å3": {"HSE06": 18.9, "DD-r²SCAN": 17.1, "r²SCAN": 16.3}, "slopes_of_the_formation_energy": {"meV_per_%_of_biaxial_strain": {"(0 0 1), (0 1 0), (1 0 0)": {"HSE06": -24, "DD-r²SCAN": -20, "r²SCAN": -19}}, "meV_per_%_of_strain_under_uniaxial_stress": {"[1 1 0], [0 1 1], [1 0 1]": {"HSE06": -4, "DD-r²SCAN": -2, "r²SCAN": -1}, "[1 -1 0], [1 0 -1], [0 1 -1]": {"HSE06": -20, "DD-r²SCAN": -19, "r²SCAN": -19}}}}, {"charge": -1, "net_spin_μB": 0, "structure_in_HSE06": {"point_group_within_0.04_Å": "m", "in_words": "One In has 2 Se at 2.78 Å, 1 Zn at 2.81 Å and 1 Se at 3.05 Å, and lies 1.02 Å from a site of Zn, which in the perfect crystal has 4 neighbours at a mean 2.47 Å. A site of Se, which in the perfect crystal has 4 neighbours at a mean 2.47 Å, is empty, with 1 In at 1.67 Å, 2 Zn at 2.03 to 2.04 Å and 1 Zn at 2.43 Å from its middle. The host's other largest moves are Zn by 0.79 Å, Zn by 0.77 Å and Zn by 0.30 Å.", "nearest_atoms_Å": ["In -0.35 -0.35 -0.67", "Zn 1.22 -0.56 2.27", "Zn -0.55 1.21 2.28", "Zn 1.62 1.62 -0.96", "Se 0.40 -2.52 -2.24", "Se -2.52 0.40 -2.24", "Se -2.31 -2.30 0.61"]}, "Bader_charges_and_volumes_in_HSE06": "In +0.63 e and 26.1 Å³", "elastic_dipole_eV": {"HSE06": [-7.8, -7.8, -0.8, -0.7, -0.7, -0.5], "DD-r²SCAN": [-8.8, -8.8, -1.4, -0.9, -0.9, -0.5], "r²SCAN": [-8.8, -8.8, -1.8, -1.2, -1.2, -0.3]}, "relaxation_volume_Å3": {"HSE06": -14.1, "DD-r²SCAN": -15.3, "r²SCAN": -15.9}, "relaxation_volume_with_the_Fermi_level_at_the_conduction_band_Å3": {"HSE06": -25.7, "DD-r²SCAN": -26.5, "r²SCAN": -26.5}, "slopes_of_the_formation_energy": {"meV_per_%_of_biaxial_strain": {"(0 0 1)": {"HSE06": 147, "DD-r²SCAN": 160, "r²SCAN": 155}, "(0 1 0), (1 0 0)": {"HSE06": -3, "DD-r²SCAN": -1, "r²SCAN": 3}}, "meV_per_%_of_strain_under_uniaxial_stress": {"[1 1 0]": {"HSE06": 79, "DD-r²SCAN": 86, "r²SCAN": 82}, "[1 -1 0]": {"HSE06": 69, "DD-r²SCAN": 75, "r²SCAN": 75}, "[1 0 -1], [0 1 -1]": {"HSE06": -9, "DD-r²SCAN": -10, "r²SCAN": -10}, "[0 1 1], [1 0 1]": {"HSE06": 5, "DD-r²SCAN": 8, "r²SCAN": 13}}}}], "levels": [{"transition": "(+3/+1)", "notes": ["In r²SCAN it lies outside the gap."], "above_the_valence_band_eV": {"HSE06": 0.42, "DD-r²SCAN": 0.45, "r²SCAN": -0.07}, "growth_of_its_distance_from_the_valence_band_meV_per_GPa": {"HSE06": -106, "DD-r²SCAN": -107, "r²SCAN": -110}, "growth_of_its_distance_from_the_conduction_band_meV_per_GPa": {"HSE06": 178, "DD-r²SCAN": 177, "r²SCAN": 175}}, {"transition": "(+1/-1)", "above_the_valence_band_eV": {"HSE06": 2.11, "DD-r²SCAN": 2.21, "r²SCAN": 1.6}, "growth_of_its_distance_from_the_valence_band_meV_per_GPa": {"HSE06": -67, "DD-r²SCAN": -66, "r²SCAN": -68}, "growth_of_its_distance_from_the_conduction_band_meV_per_GPa": {"HSE06": 139, "DD-r²SCAN": 136, "r²SCAN": 133}}], "agreement_of_the_methods": "Each of the defect's volumes and slopes has 3 methods. Of the 20 that aren't close to zero, they agree on every sign, and their range is a median 6% of the largest size. They agree on the order of the charges' volumes.", "series_in_HSE06": {"hydrostatic_pressure": {"volume_change_%": [-1.5, 0.0, 1.5], "pressure_GPa": [0.97, 0.0, -0.9], "band_gap_eV": [2.405, 2.338, 2.271], "charge_+3": {"change_in_formation_energy_meV": [240, 0, -239], "the_same_at_the_conduction_band_meV": [443, 0, -439], "mean_distance_from_In_to_its_3_nearest_Se_Å": [2.509, 2.517, 2.524], "mean_distance_from_an_empty_site_of_Se_to_its_neighbours_Å": [3.096, 3.128, 3.158]}, "charge_+1": {"change_in_formation_energy_meV": [34, 0, -51], "the_same_at_the_conduction_band_meV": [102, 0, -118], "mean_distance_from_In_to_its_3_nearest_Se_Å": [2.819, 2.839, 2.858], "mean_distance_from_an_empty_site_of_Se_to_its_neighbours_Å": [2.489, 2.549, 2.606]}, "charge_-1": {"change_in_formation_energy_meV": [-94, 0, 71], "mean_distance_from_In_to_its_3_nearest_Se_Å": [2.848, 2.869, 2.893], "mean_distance_from_an_empty_site_of_Se_to_its_neighbours_Å": [2.012, 2.043, 2.079]}, "(+3/+1)_above_the_valence_band_eV": [0.322, 0.425, 0.519], "(+1/-1)_above_the_valence_band_eV": [2.045, 2.109, 2.17]}, "biaxial_strain_on_(0 0 1)_unless_another_is_named": {"strain_%": [-2.0, -1.0, 0.0, 1.0, 2.0], "stress_GPa": [-1.68, -0.82, 0.0, 0.77, 1.49], "volume_change_per_unit_strain": 0.85, "band_gap_eV": [2.349, 2.346, 2.338, 2.247, 2.16], "rise_of_the_valence_top_beyond_its_mean_slope_meV": [60, 28, 0, 51, 98], "what_spin–orbit_coupling_would_add_to_that_rise_meV": [1, 0, 0, -23, -39], "charge_+3": {"change_in_formation_energy_meV": [421, 214, 0, 12, -3], "the_same_at_the_conduction_band_meV": [456, 239, 0, -260, -536], "mean_distance_from_In_to_its_3_nearest_Se_Å": [2.509, 2.513, 2.517, 2.521, 2.525], "mean_distance_from_an_empty_site_of_Se_to_its_neighbours_Å": [3.092, 3.109, 3.128, 3.146, 3.165]}, "charge_+1": {"change_in_formation_energy_meV": [37, 41, 0, 19, 20], "the_same_at_the_conduction_band_meV": [49, 50, 0, -71, -158], "mean_distance_from_In_to_its_3_nearest_Se_Å": [2.775, 2.803, 2.839, 2.851, 2.862], "mean_distance_from_an_empty_site_of_Se_to_its_neighbours_Å": [2.468, 2.492, 2.549, 2.581, 2.613]}, "charge_-1": {"plane": ["(0 0 1)", "(0 0 1)", null, "(0 1 0)", "(0 1 0)"], "change_in_formation_energy_meV": [-402, -188, 0, -57, -116], "mean_distance_from_In_to_its_3_nearest_Se_Å": [2.824, 2.844, 2.869, 2.875, 2.881], "mean_distance_from_an_empty_site_of_Se_to_its_neighbours_Å": [2.017, 2.029, 2.043, 2.063, 2.083]}, "(+3/+1)_above_the_valence_band_eV": [0.232, 0.338, 0.425, 0.428, 0.436], "(+1/-1)_above_the_valence_band_eV": [1.889, 1.994, 2.109, 2.07, 2.041]}, "uniaxial_stress_along_[1 1 0]_unless_another_is_named": {"strain_%": [-1.0, 0.0, 1.0], "stress_GPa": [-0.81, 0.0, 0.78], "volume_change_per_unit_strain": 0.43, "band_gap_eV": [2.31, 2.338, 2.292], "rise_of_the_valence_top_beyond_its_mean_slope_meV": [45, 0, 26], "what_spin–orbit_coupling_would_add_to_that_rise_meV": [-20, 0, -5], "charge_+3": {"direction": ["[1 -1 0]", null, "[1 1 0]"], "change_in_formation_energy_meV": [198, 0, 4], "the_same_at_the_conduction_band_meV": [115, 0, -133], "mean_distance_from_In_to_its_3_nearest_Se_Å": [2.516, 2.517, 2.52], "mean_distance_from_an_empty_site_of_Se_to_its_neighbours_Å": [3.119, 3.128, 3.137]}, "charge_+1": {"direction": ["[1 1 0]", null, "[1 -1 0]"], "change_in_formation_energy_meV": [39, 0, 2], "the_same_at_the_conduction_band_meV": [11, 0, -44], "mean_distance_from_In_to_its_3_nearest_Se_Å": [2.808, 2.839, 2.845], "mean_distance_from_an_empty_site_of_Se_to_its_neighbours_Å": [2.505, 2.549, 2.566]}, "charge_-1": {"direction": ["[1 1 0]", null, "[1 0 -1]"], "change_in_formation_energy_meV": [-129, 0, -44], "mean_distance_from_In_to_its_3_nearest_Se_Å": [2.845, 2.869, 2.885], "mean_distance_from_an_empty_site_of_Se_to_its_neighbours_Å": [2.036, 2.043, 2.059]}, "(+3/+1)_above_the_valence_band_eV": [0.345, 0.425, 0.423], "(+1/-1)_above_the_valence_band_eV": [2.025, 2.109, 2.086]}}, "run_times": ["r²SCAN relaxation and search for lower states of the perfect supercell, in the DFT code (256 atoms): 343 s on 32 vCPUs (Intel Xeon).", "r²SCAN relaxation, in the DFT code, 7 runs (255 atoms): 394 to 740 s each on 16 vCPUs (AMD EPYC 9755, Intel Xeon 6975P-C, Intel Xeon Platinum 8488C).", "HSE06 relaxation and search for lower states of the perfect supercell, in the DFT code (256 atoms): 89 s on one H100.", "HSE06 relaxation and search for lower states, in the DFT code, 3 runs (255 atoms): 96 to 114 s each on one H100.", "HSE06 relaxations and searches for lower states under strain of the perfect supercell, in the DFT code, 6 runs (256 atoms): 170 to 333 s each on one H100.", "HSE06 relaxations and searches for lower states under strain, in the DFT code, 3 runs (255 atoms): 688 to 761 s each on one H100.", "DD-r²SCAN relaxation and search for lower states of the perfect supercell, in the DFT code (256 atoms): 132 s on one H100.", "DD-r²SCAN relaxation and search for lower states, in the DFT code, 3 runs (255 atoms): 130 to 152 s each on one H100.", "r²SCAN relaxation and search for lower states, in the DFT code, 3 runs (255 atoms): 550 to 660 s each on 32 vCPUs (AMD EPYC 9755, Intel Xeon 6975P-C)."]}